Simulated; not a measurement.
{"material": "amorphous SiO₂/largely crystalline HfO₂ with an oxide layer of 50% Ag and 50% Dy", "family": "dipole layers between amorphous silica and largely crystalline hafnia", "design": {"dopant": "Ag", "codopant": "Dy", "share": 50}, "added_cations_1e14_per_cm2": {"Ag": 3.63, "Dy": 3.63}, "method": "Learned potentials made this structure. NEP89 quenched the two films, and PET-MAD relaxed them, and then, with every mass set to 25 u, melted the middle of the stack at 5000 K, held it at 3200 K for 4.5 ps, cooled it to 1400 K in 9 ps and then to 100 K, and relaxed it. r²SCAN in our DFT code at 500 eV (PAW, Γ point, dipole correction) then relaxed it for up to 12 steps, towards 0.12 eV/Å. Atoms tagged 0 stayed where the potentials put them, and those tagged 2 moved as one body. The undoped stacks' and crystalline oxides' values were calculated beforehand in our DFT code, with the same PAW files. A threshold shift is the vacuum step of a blank, which is the same stack with a layer of HfO₂, less this stack's. The learned potential is poor for open 4f shells, so it melted Y in place of Dy, and only the DFT relaxation tells the two apart. There Dy is trivalent, with its 4f electrons held in the core, so their levels are left out of the gap.", "check_against_measurements": "This method missed its check: for six elements, differences between mean shifts were 0.32 V off, where 0.25 was allowed and predicting no change gives 0.44. That supports a large change's direction, and not its size. The other quantities are unchecked. No measured shift was compared for Ag. Measured with Dy alone, in other stacks: about −0.25 V from a 1 nm cap, of which an unknown share reached the interface (Van Elshocht et al., Journal of Vacuum Science and Technology B 27, 209, 2009).", "limits": "There is no silicon channel, gate metal or fixed charge, and the layer was put at the interface by hand. The potentials have no explicit long-range electrostatics. PET-MAD's energies favour large dipoles more than r²SCAN's do, so it probably exaggerates differences between layers. The slab's free faces can set its gap. The melt's height is fixed by an assumed volume for each oxide, which the added thickness mostly repeats.", "note": "This is one small glass. Its step scatters from glass to glass by 0.6 to 1.2 V, depending on the layer, so only the mean of many is a prediction. A state's shares are as our DFT code divides it among the atoms, and another division would give other shares.", "caution": "Some of these results are doubtful; see the notes after them.", "zero_of_the_shifts": "The blank only adds HfO₂ to HfO₂, which should shift nothing, yet its vacuum step lies 0.26 ± 0.05 V from that of the stack with no layer, for an unknown cause. So the zero of these shifts is unsure by about that much, and those from the blank were mostly more negative than the measured ones.", "threshold_shift_of_all_cells_V": {"mean": -0.834, "standard_error": 0.084, "cells": 120, "mean_from_the_stack_with_no_layer": -0.566}, "r2SCAN": {"vacuum_step_hafnia_less_silica_eV": -0.155, "slab_gap_eV": 2.466, "highest_filled_state_shares": {"O": 0.47, "Si": 0.01, "Hf": 0.03, "Dy": 0.01, "Ag": 0.5}, "lowest_empty_state_shares": {"O": 0.47, "Si": 0.09, "Hf": 0.0, "Dy": 0.05, "Ag": 0.39}, "threshold_shift_V": -0.811, "largest_force_left_eV_per_angstrom": 0.108, "dopants": {"Ag": {"effective_coordination_number": 3.03, "oxygen_bond_angstrom": 2.286, "share_of_its_oxygens_on_Si": 0.91, "share_of_its_oxygens_on_Hf": 0.27}, "Dy": {"effective_coordination_number": 4.42, "oxygen_bond_angstrom": 2.236, "share_of_its_oxygens_on_Si": 0.67, "share_of_its_oxygens_on_Hf": 0.44}}, "Si_O_Si_bridges": 39, "oxygens_on_one_Si": 18, "O_O_bonds": 0}, "HSE06_on_that_structure": {"vacuum_step_hafnia_less_silica_eV": -0.212, "slab_gap_eV": 3.622}, "structure_from_the_learned_potentials": {"cell_angstrom": [10.5, 10.5, 29.0], "elements": "O Si Si Si O O O Si O O O O O O O Si O O Si Si O O Si O O Si O O Si O Si O Si O Si O O O Si O O O O O Si Si O O O Si O O O O Si O O Si O O O O O Si O Si O Si Si Si O O O O Hf O O O Hf Hf O Hf O Hf Hf O O Hf O O O O Hf O O O O Hf Hf O O O Hf O O Hf O O O O Hf O Hf Hf O O Hf Hf Hf O O O O O O O O O Hf O O Hf Hf Hf Hf O O O O Hf O O O O Dy Dy Dy Ag Dy O Ag O O Ag Ag O O O O O", "tags": "0001010110010101001110110111000101111000000100001001010101111010110001011212121111122222121211121222222211212221121212112122121111212212112221111111111111111111", "positions_angstrom": [[7.743, 0.365, 5.654], [9.655, 6.299, 8.272], [7.18, 1.645, 6.529], [8.074, 5.65, 10.822], [1.966, 5.513, 5.856], [2.806, 4.059, 9.736], [10.245, 7.582, 7.488], [1.286, 9.23, 10.167], [1.616, 0.141, 10.925], [6.762, 8.245, 5.459], [7.498, 1.3, 8.107], [9.643, 0.943, 10.65], [8.402, 5.485, 7.622], [4.9, 8.235, 11.797], [0.429, 5.288, 8.194], [0.213, 8.304, 12.638], [3.124, 0.401, 6.88], [3.268, 7.054, 7.618], [8.105, 5.792, 16.246], [2.28, 3.759, 11.232], [7.068, 4.389, 10.648], [9.973, 4.476, 5.902], [5.446, 6.789, 11.31], [7.088, 6.905, 11.234], [5.882, 6.712, 7.447], [0.125, 5.203, 12.586], [10.255, 9.247, 9.581], [7.549, 9.978, 10.128], [1.796, 0.036, 7.75], [5.55, 1.588, 6.33], [4.544, 6.226, 8.205], [0.142, 6.764, 13.158], [3.195, 3.532, 8.297], [9.088, 6.45, 9.764], [7.561, 1.169, 14.816], [3.976, 10.382, 15.233], [6.426, 2.13, 14.071], [1.057, 1.199, 8.645], [6.973, 10.341, 8.656], [4.412, 6.795, 5.32], [4.245, 4.676, 7.822], [9.366, 8.758, 5.468], [4.045, 2.17, 8.405], [5.113, 5.636, 12.374], [7.913, 9.271, 6.048], [8.308, 4.665, 6.225], [7.144, 5.593, 5.421], [2.264, 9.379, 8.796], [3.549, 3.227, 12.068], [2.872, 6.86, 6.04], [5.365, 10.351, 8.298], [4.778, 6.53, 9.794], [7.734, 9.245, 7.697], [1.346, 8.182, 11.39], [6.051, 6.814, 5.835], [1.065, 2.682, 10.98], [7.751, 3.126, 6.199], [9.126, 9.883, 10.61], [0.669, 5.99, 18.028], [3.37, 9.872, 17.73], [0.277, 4.026, 13.635], [1.903, 3.441, 7.285], [9.151, 5.126, 11.916], [0.908, 4.65, 6.762], [1.47, 5.102, 11.662], [2.805, 9.739, 16.162], [0.64, 10.018, 6.779], [0.274, 8.526, 6.288], [4.538, 0.976, 7.447], [0.694, 1.327, 10.269], [1.712, 7.989, 5.65], [9.345, 8.955, 11.926], [0.691, 7.65, 19.994], [2.089, 5.936, 21.859], [9.768, 2.475, 19.557], [10.062, 2.44, 21.652], [7.184, 4.451, 16.278], [2.09, 9.436, 21.862], [4.498, 2.447, 19.569], [4.523, 5.968, 19.551], [3.231, 2.35, 17.78], [9.843, 5.93, 19.554], [3.41, 7.836, 19.593], [3.555, 9.435, 23.259], [6.22, 0.692, 22.157], [7.335, 2.443, 21.86], [4.807, 5.941, 21.675], [6.22, 7.69, 22.158], [6.737, 0.864, 16.23], [4.85, 0.689, 23.632], [1.771, 4.186, 16.182], [7.665, 4.192, 23.676], [9.821, 9.438, 19.513], [5.913, 4.123, 20.019], [0.689, 4.203, 19.935], [7.332, 9.441, 21.862], [5.983, 5.986, 18.214], [3.555, 2.434, 23.259], [8.812, 2.44, 23.24], [10.104, 7.69, 23.607], [7.664, 0.693, 23.675], [10.06, 5.939, 21.652], [3.554, 5.935, 23.257], [4.807, 9.44, 21.676], [0.765, 9.416, 18.118], [1.877, 0.811, 18.333], [2.407, 7.684, 23.675], [8.684, 0.645, 19.768], [2.407, 4.185, 23.675], [4.85, 7.686, 23.632], [0.975, 0.685, 22.14], [3.427, 4.151, 19.695], [1.934, 7.595, 18.215], [0.975, 4.185, 22.137], [9.074, 1.692, 15.251], [2.407, 0.685, 23.68], [7.15, 4.136, 18.355], [8.812, 5.939, 23.24], [1.992, 4.227, 18.133], [6.013, 9.423, 18.091], [10.105, 4.187, 23.608], [3.183, 5.945, 17.981], [10.102, 0.69, 23.608], [4.85, 4.189, 23.633], [2.327, 8.191, 16.176], [4.808, 2.442, 21.676], [5.959, 0.721, 19.956], [8.655, 7.728, 19.603], [4.596, 9.512, 19.552], [5.916, 7.75, 20.024], [2.09, 2.434, 21.861], [7.14, 7.728, 18.244], [0.974, 7.686, 22.137], [8.811, 9.439, 23.24], [7.263, 0.677, 18.276], [7.334, 5.94, 21.86], [9.444, 5.556, 15.451], [8.649, 4.229, 19.798], [7.665, 7.69, 23.674], [6.22, 4.191, 22.158], [10.06, 9.44, 21.652], [8.352, 2.452, 18.041], [0.677, 0.739, 19.991], [5.787, 2.47, 17.968], [9.936, 10.068, 15.589], [10.298, 3.549, 15.589], [4.864, 1.862, 15.997], [4.418, 9.262, 13.51], [5.668, 3.658, 12.17], [8.034, 10.22, 14.267], [6.977, 8.287, 14.149], [0.587, 2.456, 17.978], [8.482, 5.856, 17.904], [1.333, 6.297, 15.281], [4.22, 9.35, 10.124], [7.374, 7.248, 16.152], [1.574, 0.346, 16.179], [3.37, 0.715, 19.814], [8.595, 9.605, 17.693], [0.485, 9.196, 13.934]]}, "structure_after_r2SCAN": {"cell_angstrom": [10.5, 10.5, 29.0], "elements": "O Si Si Si O O O Si O O O O O O O Si O O Si Si O O Si O O Si O O Si O Si O Si O Si O O O Si O O O O O Si Si O O O Si O O O O Si O O Si O O O O O Si O Si O Si Si Si O O O O Hf O O O Hf Hf O Hf O Hf Hf O O Hf O O O O Hf O O O O Hf Hf O O O Hf O O Hf O O O O Hf O Hf Hf O O Hf Hf Hf O O O O O O O O O Hf O O Hf Hf Hf Hf O O O O Hf O O O O Dy Dy Dy Ag Dy O Ag O O Ag Ag O O O O O", "tags": "0001010110010101001110110111000101111000000100001001010101111010110001011212121111122222121211121222222211212221121212112122121111212212112221111111111111111111", "positions_angstrom": [[7.743, 0.365, 5.654], [9.655, 6.299, 8.272], [7.18, 1.645, 6.529], [7.992, 5.735, 10.712], [1.966, 5.513, 5.856], [2.852, 4.043, 9.754], [10.245, 7.582, 7.488], [1.266, 9.283, 10.168], [1.588, 0.201, 10.912], [6.762, 8.245, 5.459], [7.498, 1.3, 8.107], [9.601, 0.98, 10.616], [8.402, 5.485, 7.622], [4.895, 8.296, 11.834], [0.429, 5.288, 8.194], [0.092, 8.344, 12.601], [3.124, 0.401, 6.88], [3.268, 7.054, 7.618], [7.581, 6.238, 15.786], [2.191, 3.811, 11.224], [6.948, 4.558, 10.378], [9.973, 4.476, 5.902], [5.39, 6.843, 11.31], [7.042, 6.98, 11.259], [5.882, 6.712, 7.447], [0.015, 5.237, 12.448], [10.244, 9.305, 9.554], [7.506, 10.009, 10.131], [1.796, 0.036, 7.75], [5.55, 1.588, 6.33], [4.544, 6.226, 8.205], [-0.0, 6.792, 13.013], [3.195, 3.532, 8.297], [9.028, 6.584, 9.712], [7.305, 1.505, 14.488], [3.678, 11.026, 14.837], [6.267, 2.466, 13.617], [1.057, 1.199, 8.645], [6.973, 10.341, 8.656], [4.412, 6.795, 5.32], [4.245, 4.676, 7.822], [9.366, 8.758, 5.468], [4.045, 2.17, 8.405], [5.023, 5.65, 12.299], [7.913, 9.271, 6.048], [8.308, 4.665, 6.225], [7.144, 5.593, 5.421], [2.264, 9.379, 8.796], [3.396, 3.258, 12.128], [2.872, 6.86, 6.04], [5.365, 10.351, 8.298], [4.747, 6.612, 9.775], [7.734, 9.245, 7.697], [1.286, 8.26, 11.404], [6.051, 6.814, 5.835], [0.977, 2.759, 10.899], [7.751, 3.126, 6.199], [9.096, 9.925, 10.566], [0.204, 6.621, 17.638], [3.051, 10.651, 17.346], [0.15, 4.04, 13.461], [1.903, 3.441, 7.285], [9.068, 5.105, 11.731], [0.908, 4.65, 6.762], [1.383, 5.182, 11.542], [2.521, 10.397, 15.795], [0.64, 10.018, 6.779], [0.274, 8.526, 6.288], [4.538, 0.976, 7.447], [0.654, 1.37, 10.249], [1.712, 7.989, 5.65], [9.231, 8.964, 11.853], [0.222, 8.307, 19.586], [1.607, 6.572, 21.454], [9.303, 3.081, 19.16], [9.58, 3.077, 21.247], [6.504, 5.008, 15.902], [1.608, 10.072, 21.457], [4.035, 3.068, 19.178], [4.093, 6.623, 19.159], [2.77, 3.022, 17.44], [9.354, 6.523, 19.134], [2.95, 8.5, 19.173], [3.074, 10.071, 22.854], [5.738, 1.328, 21.752], [6.853, 3.079, 21.455], [4.326, 6.577, 21.27], [5.738, 8.326, 21.752], [6.352, 1.404, 15.84], [4.369, 1.325, 23.227], [1.345, 4.8, 15.868], [7.184, 4.828, 23.271], [9.384, 10.036, 19.098], [5.45, 4.747, 19.607], [0.219, 4.816, 19.535], [6.851, 10.078, 21.457], [5.547, 6.618, 17.821], [3.074, 3.071, 22.854], [8.33, 3.076, 22.835], [9.623, 8.326, 23.202], [7.182, 1.329, 23.27], [9.579, 6.575, 21.247], [3.073, 6.571, 22.852], [4.325, 10.077, 21.271], [0.309, 10.019, 17.635], [1.469, 1.455, 17.935], [1.926, 8.321, 23.27], [8.23, 1.246, 19.368], [1.926, 4.821, 23.27], [4.369, 8.323, 23.227], [0.494, 1.321, 21.735], [2.98, 4.792, 19.352], [1.483, 8.197, 17.831], [0.494, 4.821, 21.732], [8.781, 2.026, 14.994], [1.925, 1.321, 23.275], [6.676, 4.723, 17.965], [8.33, 6.575, 22.834], [1.56, 4.853, 17.81], [5.605, 10.02, 17.691], [9.624, 4.823, 23.203], [2.739, 6.563, 17.622], [9.621, 1.326, 23.203], [4.369, 4.825, 23.228], [2.134, 8.824, 15.892], [4.326, 3.078, 21.271], [5.503, 1.347, 19.556], [8.2, 8.298, 19.122], [4.174, 10.146, 19.152], [5.453, 8.38, 19.617], [1.608, 3.07, 21.456], [6.71, 8.328, 17.745], [0.493, 8.322, 21.732], [8.33, 10.076, 22.835], [6.824, 1.276, 17.891], [6.853, 6.577, 21.455], [8.839, 5.804, 14.939], [8.178, 4.833, 19.424], [7.184, 8.326, 23.269], [5.738, 4.827, 21.753], [9.579, 10.076, 21.247], [7.914, 3.068, 17.633], [0.218, 1.334, 19.563], [5.345, 3.016, 17.567], [9.653, 10.446, 15.392], [9.889, 3.955, 15.386], [4.566, 2.522, 15.54], [4.363, 9.621, 13.395], [5.54, 3.692, 11.866], [7.753, 10.532, 14.009], [7.018, 8.506, 13.397], [0.134, 3.066, 17.581], [8.049, 6.314, 17.427], [1.393, 6.809, 14.993], [4.172, 9.355, 10.149], [7.019, 7.776, 15.697], [1.241, 0.942, 15.77], [2.901, 1.354, 19.46], [8.181, 10.189, 17.297], [0.238, 9.25, 13.898]]}, "notes_on_the_results": {"known_limit": "Where our DFT code holds a lanthanide's 4f shell in the core, it uses pslibrary's PAW files with an added f projector. That projector was set by agreement with VASP, so a repeat in VASP isn't wholly independent. "}, "run_times": ["melt and quench of 2 cells with the learned potential PET-MAD, 64 runs (160 atoms): 2,062 to 4,887 s each on 4 vCPUs (AMD EPYC, Intel Xeon).", "r²SCAN relaxation in our DFT code, 120 runs (160 atoms): 135 to 909 s each on 16 vCPUs (AMD EPYC, Intel Xeon).", "HSE06 single point in our DFT code, 3 runs (160 atoms): 547 to 818 s each on 16 vCPUs (AMD EPYC)."]}